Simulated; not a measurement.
{"formula": "RbHgFe2Br8", "space_group": "P-1", "property": "relaxed structure and formation energy", "method": {"name": "r²SCAN+U+rVV10 (U = 2.5 eV on Fe)", "program": "dft", "known_error": "On oxides and halides with a U in our tests, it missed measured formation enthalpies by 0.03 eV per atom and volumes by 2% on average. Its competing phases and elements may have used any of our builds. Put on one zero, their energies agreed within 0.13 meV per atom in nine of ten, but about one magnetic run in fifty ended in another state."}, "notes": ["A learned potential took the relaxation's first steps, and DFT finished it. No distortion of lower symmetry was looked for, except any that an order of spins or orbitals brings, so the crystal may be unstable against one.", "The values with spin–orbit coupling rest on a further run, with no atom moved and the spins started along c. All the others leave it out.", "The hull is built from a list of measured and predicted phases of these elements, in the same method. Most of those were relaxed by a learned potential and then loosely by DFT, which in a few left the potential's cell as it was.", "The energies of the metals with a U, and of O₂, F₂ and Cl₂, each have a shift that is fitted to measured formation enthalpies.", "A label such as Rb1 counts that element's sites, in the structure's order.", "The formation energy is relative to bcc Rb, solid Hg, Fe's fitted energy and solid Br₂.", "Our list of phases has no other structure of this formula, so none was compared.", "In our tests on five chlorides and bromides, the gap in r²SCAN with a U was up to 1.5 eV too narrow.", "r²SCAN+U+rVV10 can choose the wrong magnetic order, or give one to a crystal that really has none.", "With a U, an order of the d orbitals can distort a crystal far more than it really does."], "caution": "Some of these results are doubtful; see the notes after them.", "structure": {"cell": {"a": 6.568, "b": 12.751, "c": 20.094, "alpha": 77.12, "beta": 88.39, "gamma": 77.77}, "sites": [["Rb", "2i", 0.079, 0.8435, 0.2511], ["Rb", "2i", 0.4025, 0.6271, 0.7499], ["Hg", "1a", 0, 0, 0], ["Hg", "1e", 0.5, 0.5, 0], ["Hg", "2i", 0.2717, 0.8061, 0.4927], ["Fe", "2i", 0.0119, 0.3607, 0.8923], ["Fe", "2i", 0.2126, 0.3893, 0.6084], ["Fe", "2i", 0.2569, 0.1306, 0.3838], ["Fe", "2i", 0.4462, 0.1533, 0.1151], ["Br", "2i", 0.1188, 0.6498, 0.4016], ["Br", "2i", 0.1199, 0.1507, 0.9069], ["Br", "2i", 0.1237, 0.2493, 0.2789], ["Br", "2i", 0.1417, 0.634, 0.9932], ["Br", "2i", 0.1433, 0.129, 0.5018], ["Br", "2i", 0.1526, 0.0714, 0.1228], ["Br", "2i", 0.1638, 0.5763, 0.6078], ["Br", "2i", 0.1648, 0.5841, 0.216], ["Br", "2i", 0.325, 0.9351, 0.3717], ["Br", "2i", 0.3302, 0.3443, 0.1099], ["Br", "2i", 0.3431, 0.417, 0.8882], ["Br", "2i", 0.3463, 0.9228, 0.7862], ["Br", "2i", 0.3701, 0.8457, 0.6108], ["Br", "2i", 0.3749, 0.2821, 0.711], ["Br", "2i", 0.3946, 0.3664, 0.5055], ["Br", "2i", 0.4091, 0.8626, 0.9915]], "relaxed_in": "r²SCAN+U+rVV10 (U = 2.5 eV on Fe)", "before_relaxation": {"source": "a calculated one from the Alexandria database", "space_group": "C2/m", "cell": {"a": 11.301, "b": 7.951, "c": 10.209, "beta": 98.05}, "sites": [["Rb", "2a", 0, 0, 0], ["Hg", "2c", 0, 0, 0.5], ["Fe", "4i", 0.3879, 0, 0.7227], ["Br", "4i", 0.2516, 0, 0.5227], ["Br", "4i", 0.3026, 0, 0.9198], ["Br", "8j", 0.0125, 0.2585, 0.7176]]}}, "values": {"formation_energy_eV_per_atom": -0.849, "energy_above_hull_meV_per_atom": 70, "band_gap_eV": 1.4, "density_g_per_cm3": 4.3, "volume_Å3_per_atom": 33.4, "magnetic_order": "antiferromagnetic", "kind_of_order_is_decided_in_this_method": true, "net_moment_μB_per_formula_unit": 0.0, "formation_energy_with_spin_orbit_eV_per_atom": -0.845, "band_gap_with_spin_orbit_eV": 1.4, "dimensions_of_bonding": 3, "is_polar": false, "nearest_neighbours_Å": {"Fe–Br": 2.34, "Hg–Br": 2.59, "Rb–Br": 3.43}, "neighbours": {"Rb1": "8 Br at 3.43 to 3.66 Å", "Rb2": "8 Br at 3.44 to 3.94 Å [1 more Br at 4.68 Å]", "Hg1": "6 Br (2 at 2.60, 2 at 2.90 and 2 at 3.07 Å)", "Hg2": "6 Br (2 at 2.59 and 4 at 2.98 Å, the nearest two 180° apart)", "Hg3": "5 Br (4 at 2.66 to 2.75 and 1 at 3.30 Å) [1 more Br at 3.49 Å]", "Fe1 and Fe3": "4 Br at 2.37 to 2.57 Å [FeBr₄, with angles of 99 to 131°]", "Fe2 and Fe4": "4 Br at 2.34 to 2.40 Å [FeBr₄ tetrahedron, angles 105 to 119°]", "Br1, Br6, Br10 and Br11": "1 Fe at 2.36 to 2.43 Å, 1 Hg at 2.98 to 3.30 Å and 1 Rb at 3.43 to 3.54 Å", "Br2, Br9 and Br13": "1 Fe at 2.50 to 2.57 Å, 1 Hg at 2.60 to 2.68 Å (Fe–Br–Hg 109 to 128°) and 1 Rb at 3.45 to 3.48 Å", "Br3, Br8 and Br14": "1 Fe at 2.35 to 2.39 Å and 2 Rb at 3.44 to 3.75 Å", "Br4, Br5 and Br15": "1 Fe at 2.40 to 2.49 Å and 1 Hg at 2.59 to 2.75 Å (Fe–Br–Hg 111 to 121°)", "Br7": "1 Fe at 2.34 Å and 1 Rb at 3.54 Å", "Br12": "1 Fe at 2.34 Å and 2 Rb at 3.58 and 3.94 Å", "Br16": "1 Fe at 2.35 Å and 1 Hg at 2.90 Å (Fe–Br–Hg 121°)"}, "lowest_mixture_of_other_formulas": [{"formula": "Rb3Fe2Br9", "space_group": "P6_3/mmc", "share_of_atoms": 0.389, "formation_energy_eV_per_atom": -1.287, "structure_is_by_analogy": true}, {"formula": "FeBr2", "space_group": "P-3m1", "share_of_atoms": 0.25, "formation_energy_eV_per_atom": -0.838, "structure_is_from": "the Materials Project"}, {"formula": "HgBr2", "space_group": "Cmc2_1", "share_of_atoms": 0.25, "formation_energy_eV_per_atom": -0.542, "structure_is_from": "the Materials Project"}, {"formula": "FeBr3", "space_group": "R-3", "share_of_atoms": 0.111, "formation_energy_eV_per_atom": -0.658, "structure_is_from": "the Materials Project"}], "energy_above_that_mixture_meV_per_atom": 70}, "notes_on_the_results": {"notes": ["The crystal's relaxation began in space group C2/m with 12 atoms in the primitive cell, and didn't keep that symmetry.", "Through their 6 Br, Hg1 and Hg2 each share corners with 6 Fe. Through its 5 Br, Hg3 shares corners with 5 Fe. Through their 4 Br, Fe1, Fe3 and Fe4 each share corners with 3 Hg. Through its 4 Br, Fe2 shares corners with 2 Hg. That count leaves out Rb.", "Occupations of the d shells' natural orbitals, out of 1 for each spin, with U = 2.5 eV on Fe: Fe4, majority 1.00 × 5 and minority 0.28, 0.26, 0.25, 0.13, 0.12; Fe1, majority 1.00 × 4, 0.99 and minority 0.97, 0.12, 0.10, 0.06, 0.05; Fe3, majority 1.00 × 4, 0.99 and minority 0.98, 0.12, 0.09, 0.07, 0.04; Fe2, majority 1.00 × 5 and minority 0.28, 0.27, 0.25, 0.13, 0.12.", "The electrons with a U may settle in several states, and this is the lowest that a search found in this cell. The orbitals with a U have less symmetry than the starting structure, and the atoms were free to follow.", "Whether the band gap is direct is left open, since the calculated cell is nearly 2 copies of a smaller one, whose bands it folds together."]}, "run_times": {"relaxation_and_ground_state": ["The learned potential PET-OMat, first guess at the structure, which DFT may not use (12 atoms): 11 s on 4 vCPUs (AMD EPYC).", "r²SCAN+U+rVV10 single point, 2 runs (12 atoms): 28 s (24 k-points, spin-polarised) and 28 s (75 k-points, light settings) on 4 vCPUs (Intel Xeon).", "r²SCAN+U+rVV10 single point, 12 runs (spin-polarised): from 31 s (48 atoms, 6 k-points, light settings) to 7.5 min (24 atoms, 64 k-points, light settings) on 16 vCPUs, summing to 43 min.", "r²SCAN+U+rVV10 search for the lowest filling of the orbitals, 2 runs (12 atoms, 9 k-points, spin-polarised, light settings): 5.9 to 14 min each on 4 vCPUs (Intel Xeon).", "r²SCAN+U+rVV10 search for the lowest filling of the orbitals (48 atoms, 4 k-points, spin-polarised, light settings): 18 min on 16 vCPUs (Intel Xeon).", "r²SCAN+U+rVV10 single point, 4 runs (12 atoms, spin-polarised): from 2.5 min to 4.0 min (both of those: 30 k-points) on 4 vCPUs (Intel Xeon), summing to 12 min.", "r²SCAN+U+rVV10 single point, 30 runs (spin-polarised): from 33 s (12 atoms, 72 k-points, light settings) to 35 min (48 atoms, 24 k-points, light settings) on 16 vCPUs, summing to 85 min.", "r²SCAN+U+rVV10 relaxation, 3 runs (12 atoms, spin-polarised): from 3.1 min (108 k-points, 2 steps) to 33 min (96 k-points, 19 steps) on 16 vCPUs (Intel Xeon), summing to 42 min.", "r²SCAN+U+rVV10 relaxation, 5 runs (spin-polarised): from 5.5 min (48 atoms, 36 k-points, 5 steps) to 29 min (48 atoms, 16 k-points, 18 steps) on 16 vCPUs, summing to 66 min.", "r²SCAN+U+rVV10 single point with band energies, 4 runs (48 atoms, spin-polarised): from 72 s (6 k-points, bands at 13 k-points) to 8.4 min (36 k-points, bands at 56 k-points) on 16 vCPUs (Intel Xeon), summing to 22 min.", "r²SCAN+U+rVV10+SOC single point with band energies (48 atoms, 6 k-points, bands at 13 k-points): 4.6 min on 16 vCPUs (Intel Xeon).", "Together these used 77 vCPU-hours."]}}